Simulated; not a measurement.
{"formula": "Ti2FeAl3", "space_group": "P6_3/mmc", "property": "relaxed structure and formation energy", "method": {"name": "r²SCAN", "program": "dft", "known_error": "On magnetic metals in our tests, it missed measured formation enthalpies by 0.08 eV per atom and volumes by 2% on average. Its competing phases and elements may have used any of our builds. Put on one zero, their energies agreed within 0.13 meV per atom in nine of ten, but about one magnetic run in fifty ended in another state."}, "notes": ["A learned potential took the relaxation's first steps, and DFT finished it. No distortion of lower symmetry was looked for, except any that an order of spins or orbitals brings, so the crystal may be unstable against one.", "The hull is built from a list of measured and predicted phases of these elements, in the same method. Most of those were relaxed by a learned potential and then loosely by DFT, which in a few left the potential's cell as it was.", "In our tests the cohesive energies of 22 transition metals missed by 0.4 eV per atom on average, and a compound carries its elements' errors in proportion.", "The states at the Fermi level are averaged over about 0.1 eV.", "The formation energy is relative to ω-Ti (lower in r²SCAN than its usual form), ferromagnetic bcc Fe and fcc Al.", "Our list of phases has no other structure of this formula, so none was compared.", "r²SCAN puts the magnetic metals Cr, Fe and Co too low in energy beside many of their compounds, so one that has been made can seem unstable, most of all where that element is among its competing phases. In our tests, the formation energies of CoSb, Co₂P, Zr₂Co, HfCo₂, FeGe, FeSi and Cr₃Si lay about 0.1 to 0.2 eV per atom above measured ones, but those of Pt's alloys with Cr or Fe (CrPt₃, FePt, FePt₃ and Fe₃Pt) lay about as far below.", "A non-collinear magnetic order, of which none was calculated, may be lower.", "r²SCAN can give a metal moments that are too large, or that the real one lacks, and can choose the wrong order."], "caution": "Some of these results are doubtful; see the notes after them.", "values": {"formation_energy_eV_per_atom": -0.373, "energy_above_hull_meV_per_atom": 45, "cohesive_energy_eV_per_atom": 4.51, "band_gap_eV": 0.0, "states_at_fermi_level_per_eV_per_atom": 0.7, "unenhanced_sommerfeld_coefficient_mJ_per_K2_per_mol_of_atoms": 1.66, "density_g_per_cm3": 4.28, "volume_Å3_per_atom": 15.04, "magnetic_order": "antiferromagnetic", "kind_of_order_is_decided_in_this_method": true, "net_moment_μB_per_formula_unit": 0.0, "dimensions_of_bonding": 3, "is_polar": false, "nearest_neighbours_Å": {"Fe–Al": 2.5, "Ti–Al": 2.89}, "neighbours": {"Ti": "9 Al (3 at 2.89 and 6 at 2.97 Å), 3 Fe at 2.97 Å and 4 Ti (3 at 3.08 and 1 at 3.10 Å)", "Fe": "6 Al at 2.50 Å and 6 Ti at 2.97 Å [icosahedron]", "Al": "2 Fe at 2.50 Å, 4 Al (2 at 2.52 and 2 at 2.55 Å) and 6 Ti (2 at 2.89 and 4 at 2.97 Å) [icosahedron]"}, "lowest_mixture_of_other_formulas": [{"formula": "TiAl2", "space_group": "I4_1/amd", "share_of_atoms": 0.667, "formation_energy_eV_per_atom": -0.471, "structure_is_from": "the Materials Project"}, {"formula": "Ti2Fe3Al", "space_group": "P6_3/mmc", "share_of_atoms": 0.333, "formation_energy_eV_per_atom": -0.31, "structure_is_by_analogy": true}], "energy_above_that_mixture_meV_per_atom": 45}, "structure": {"cell": {"a": 5.073, "c": 8.097}, "sites": [["Ti", "4f", "1/3", "2/3", 0.0587], ["Fe", "2a", 0, 0, 0], ["Al", "6h", 0.8324, 0.6648, 0.25]], "relaxed_in": "r²SCAN", "before_relaxation": {"source": "a calculated one from the Alexandria database", "space_group": "P6_3/mmc", "cell": {"a": 5.08, "c": 7.993}, "sites": [["Ti", "4f", "1/3", "2/3", 0.0559], ["Fe", "2a", 0, 0, 0], ["Al", "6h", 0.8337, 0.6674, 0.25]]}}, "notes_on_the_results": {"notes": ["In its magnetic order, a distortion strains the crystal by up to 0.3% and shifts atoms by up to 0.02 Å, which is averaged out in the structure that is given."]}, "run_times": {"relaxation_and_ground_state": ["The learned potential PET-OMat, first guess at the structure, which DFT may not use (12 atoms): 9 s on 4 vCPUs (AMD EPYC).", "r²SCAN single point, 9 runs (12 atoms): from 7 s (320 k-points, light settings) to 22 s (8×8×8 k-mesh, spin-polarised, light settings) on 4 vCPUs, summing to 2.1 min.", "r²SCAN single point, 11 runs (spin-polarised): from 6 s (12 atoms, 600 k-points) to 20 s (24 atoms, 256 k-points, light settings) on 16 vCPUs (AMD EPYC), summing to 2.4 min.", "r²SCAN relaxation (12 atoms, 320 k-points, spin-polarised, 6 steps): 44 s on 16 vCPUs (AMD EPYC).", "r²SCAN relaxation (24 atoms, 120 k-points, spin-polarised, 5 steps): 21 s on 16 vCPUs (AMD EPYC).", "r²SCAN single point with band energies (24 atoms, 240 k-points, bands at 137 k-points, spin-polarised): 41 s on 16 vCPUs (AMD EPYC).", "Together these used 75 vCPU-minutes."]}}